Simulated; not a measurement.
{"formula": "Ca2Fe2Si2C", "space_group": "C2/m", "property": "magnetic ordering temperature, exchange couplings and magnons", "method": {"name": "r²SCAN linear response, with a classical Monte Carlo", "program": "The DFT code and UppASD 6.0.2"}, "notes": ["The spins are turned slightly, with all the electrons free to relax, and the energy is mapped on E = −Σ J e·e over pairs of unit vectors, so a positive J favours parallel spins.", "The model leaves out anisotropy, which can hold a collinear order against a small gain.", "The Curie–Weiss temperature is much rougher than an ordering temperature, and can have the wrong sign where couplings compete.", "A coupling's neighbours are the number of such pairs that an atom of its first site has, on average.", "The remaining notes are on the crystal's structure and ground state.", "r²SCAN puts the magnetic metals Cr, Fe and Co too low in energy beside many of their compounds, so one that has been made can seem unstable, most of all where that element is among its competing phases.", "r²SCAN can give a metal moments that are too large, or that the real one lacks, and can choose the wrong order."], "caution": "Some of these results are doubtful; see the notes after them.", "values": {"neel_temperature_K": null, "mean_field_temperature_K": null, "curie_weiss_temperature_K": -567, "model_keeps_the_order": false, "magnon_bandwidth_meV": null, "mean_spins_with_what_they_induce_μB": {"Fe": 1.05}, "chief_couplings": [{"pair": "Fe–Fe", "distance_Å": 2.92, "neighbours": 2, "spins": "opposed", "J_meV": -25.8}, {"pair": "Fe–Fe", "distance_Å": 3.54, "neighbours": 1, "spins": "opposed", "J_meV": -54.5}, {"pair": "Fe–Fe", "distance_Å": 3.98, "neighbours": 2, "spins": "parallel", "J_meV": -8.7}, {"pair": "Fe–Fe", "distance_Å": 5.12, "neighbours": 1, "spins": "opposed", "J_meV": -8.6}, {"pair": "Fe–Fe", "distance_Å": 5.7, "neighbours": 4, "spins": "parallel", "J_meV": -4.0}, {"pair": "Fe–Fe", "distance_Å": 5.7, "neighbours": 4, "spins": "parallel", "J_meV": 1.0}, {"pair": "Fe–Fe", "distance_Å": 6.33, "neighbours": 2, "spins": "opposed", "J_meV": 4.8}, {"pair": "Fe–Fe", "distance_Å": 6.33, "neighbours": 1, "spins": "opposed", "J_meV": -4.0}]}, "structure": {"cell": {"a": 10.678, "b": 3.975, "c": 6.981, "beta": 130.8}, "sites": [["Ca", "4i", 0.4351, 0, 0.7029], ["Fe", "4i", 0.1976, 0, 0.0886], ["Si", "4i", 0.1631, 0, 0.7273], ["C", "2a", 0, 0, 0]], "relaxed_in": "r²SCAN", "starting_structure": "a calculated one, made by putting other elements into a structure from the Materials Project or the Crystallography Open Database and relaxing it with the learned potential PET-OMat"}, "ground_state": {"method": "r²SCAN", "program": "dft", "energy_above_hull_meV_per_atom": 65, "magnetic_order": "antiferromagnetic"}, "notes_on_the_results": {"notes": ["The state that began with all its spins parallel has lost its moments, and lies 14 meV per spin above this order in r²SCAN, which is far less than parallel spins do in the model. So its spins don't follow the model, and none of these values can be relied on.", "In this calculation it is a metal.", "All of one atom's couplings add up to: Fe +82.1 meV. In such a sum each counts as positive where it favours this order. The model fades them out between 12 and 24 Å, and each sum is of the faded ones, though the chief couplings are given whole. In the model, parallel spins lie 114 meV per spin above this order, with the structure held.", "Cooled in UppASD, the model ends in a spiral or canted state, 14 meV per spin below this order. That gain is 25.2% of the cooled state's energy. In that state the Fe–Fe pairs at 2.92 Å that are opposed in this order have a mean cosine of −0.31, and the Fe–Fe pairs at 3.98 Å that are parallel in this order have a mean cosine of −0.81.", "In a classical Monte Carlo (UppASD) the cooled state orders at 223 K, against 421 K in mean field. Since that state isn't the collinear order that was calculated, neither of its temperatures is given as a value. Couplings from small turns may not hold so far from the calculated order, so they suggest only that turning some spins would lower it. Moments this small change their size as they turn, which the model leaves out, so the temperatures may be wrong by a factor of two or more.", "The response is on a k-mesh of 756 points, with a smearing of 0.1 eV.", "A metal's distant couplings converge slowly. In our test on 142 metals of up to 16 atoms, by the force theorem, a k-mesh 1.5 times as fine, with the couplings faded out by 36 Å, changed the mean-field temperature by a median 1%. It changed those stiffnesses and magnon speeds that we would give as values by a median 3%, and one in ten by over 14%, and it reversed the order's stability against small turns in 9 of the metals."]}, "run_times": {"this_property": ["r²SCAN single point (7 atoms, 144 k-points, spin-polarised, light settings): 32 s on 4 vCPUs (Intel Xeon).", "r²SCAN single point with exchange couplings (7 atoms, 756 k-points, spin-polarised): 4.6 min on 8 vCPUs (Intel Xeon).", "UppASD, classical Heisenberg Monte Carlo temperature scan with the model's ground state (2 spins and 1,029 couplings per cell, supercells of some thousands of spins): 13 min on 2 vCPUs (AMD EPYC).", "Together these used 66 vCPU-minutes."]}}